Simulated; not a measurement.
{"formula": "RbNa2AsO4", "space_group": "I-42m", "property": "orbital make-up of the electronic states", "method": {"name": "r²SCAN, with Löwdin's projections of the states", "program": "our DFT code", "known_error": "In our tests on 61 crystals, our DFT code and VASP agreed within 0.05 eV on a centre and 1 point on a share nine times in ten, but another choice of orbitals often changes a share by 10 to 60% of itself, and typically moves a centre by 0.1 eV, or by 0.3 for an early metal's d and 0.7 for a metal's p."}, "notes": ["Our DFT code projects the states on free atoms' orbitals, made orthogonal by Löwdin's method, and our own script averages over energy, so counts and shares are approximate.", "A shell's centre is the mean energy of the middle 80% of its filled states, over all its element's atoms, and its marks are the means around their 10% and 90% points. Its count includes its share of the bonds, so a formally empty shell has one too.", "What a shell has below the lowest energy that is counted, as in the 2s bands of N, O and F, is left out, so its count can be short.", "Energies are from the valence-band top, and states are counted down to −12 eV, or −17 for Rb 4p and As 4s. A shell may have gaps between its marks, so its centre is a mean and needn't be a level. Weight in a distant band can pull a mark far out, and the centre too.", "The shares of the highest filled and the lowest empty state are means over any states that are degenerate with them. Those within 0.3 eV can differ, since a flatter band nearby can outweigh that state.", "These states are calculated without spin–orbit coupling, which would split Rb 4p.", "The remaining notes are on the crystal's structure and ground state.", "The gap in r²SCAN is typically 20 to 30% too narrow, by our tests."], "caution": "Some of these results are doubtful; see the notes after them.", "structure": {"cell": {"a": 5.785, "c": 7.456}, "sites": [["Rb", "2a", 0, 0, 0], ["Na", "4d", 0, 0.5, 0.25], ["As", "2b", 0, 0, 0.5], ["O", "8i", 0.1705, 0.1705, 0.3698]], "relaxed_in": "r²SCAN", "starting_structure": "a calculated one, made by putting other elements into a structure from the Materials Project or the Crystallography Open Database and relaxing it with the learned potential PET-OMat"}, "values": {"filled_shells": {"Rb 4p": {"electrons_per_atom": 6.0, "centre_eV": -8.63, "lower_mark_eV": -8.7, "upper_mark_eV": -8.3}, "As 4s": {"electrons_per_atom": 0.5, "centre_eV": -7.08, "lower_mark_eV": -7.6, "upper_mark_eV": -7.0}, "As 4p": {"electrons_per_atom": 1.2, "centre_eV": -3.64, "lower_mark_eV": -3.9, "upper_mark_eV": -3.1}, "O 2p": {"electrons_per_atom": 5.1, "centre_eV": -1.4, "lower_mark_eV": -4.3, "upper_mark_eV": -0.1}}, "shares_within_0.3_eV_of_the_valence_band_top_percent": {"O 2p": 98, "the rest": 2}, "shares_within_0.3_eV_of_the_conduction_band_bottom_percent": {"O 2p": 9, "As 4s": 5, "the rest": 86}, "shares_of_the_highest_filled_state_percent": {"O 2p": 98, "the rest": 2}, "shares_of_the_lowest_empty_state_percent": {"O 2p": 7, "As 4s": 4, "the rest": 88}}, "ground_state": {"method": "r²SCAN", "program": "our DFT code", "energy_above_hull_meV_per_atom": 1, "magnetic_order": "none"}, "notes_on_the_results": {"notes": ["The highest energy at which Rb 4p holds most of the states is −8.46 eV, and the next band begins 1.20 eV above that.", "The rest of the states lies in shells that aren't named, such as most elements' outer s, or in no orbital, as between the atoms. At the conduction-band bottom it is so large that the named shells are a poor description. Most metals' empty p shells aren't projected on, so their neighbours' counts and shares take in part of that weight."]}, "run_times": {"this_property": ["Our DFT code, r²SCAN single point with density of states (8 atoms, 6×6×6 k-mesh, 14×14×14 k-mesh for the density of states): 13 s on 16 vCPUs (Intel Xeon)."]}}